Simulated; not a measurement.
{"material": "BaTiO₃/KTaO₃ on BaTiO₃(001)", "family": "junctions of perovskite oxides", "design": {"substrate": "BaTiO3", "face": "001", "first": "BaTiO3", "second": "KTaO3"}, "junction": "BaTiO₃/KTaO₃ on BaTiO₃(001)", "structure": "perovskite", "substrate": "BaTiO₃", "face": "(001)", "method": {"program": "dft", "version": "0.2.0 for most permittivities and relaxations of superlattices", "settings": "PAW at 520 eV. Each layer is relaxed in r²SCAN as a strained bulk crystal. Its band edges are those of a dielectric-dependent hybrid, which is PBE0 with its share of exact exchange set once to the inverse of the layer's electronic permittivity in r²SCAN. r²SCAN adds the shifts from a finer k-mesh and from spin–orbit coupling. The potentials at the atoms of an r²SCAN superlattice line up the two layers, whose middles are held while the interfaces relax, and the barriers are the mean of its two interfaces'."}, "check_against_measurements": {"summary": "The barrier for holes was compared with five measured junctions (Schafranek et al., 2011; Treske et al., 2015; Baniecki et al., 2017; Kim et al., 2019; Hoffmann et al., 2026), which are too few for a verdict. Two of the five are photoemission values that their authors think 0.3 and 0.4 eV too small, and two more junctions were left out since laboratories disagree. Its mean error was 0.58 eV in a value, more than the measured values' mean size of 0.34 eV, and 0.43 eV in a change between two junctions, which beats predicting no change (0.73 eV) only through one of the five. Two barriers calculated as 1.1 eV were measured as 0.16 and 0.30 eV, and one calculated as −0.54 eV as 0.15 eV. HSE06, which hadn't been chosen beforehand, did better on the same five, with 0.37 eV in a value and 0.16 eV in a change. The barrier for electrons did worse than predicting no change, with a mean error of 1.2 eV on six junctions, whose values were derived from valence offsets and gaps, or from tunnelling fits that their authors call underestimates (Kim et al., 2017 and 2019; Cho et al., 2021). Alloys and the gaps are unchecked.", "properties": {"barrier for holes": {"bar": "missed, with too few cases, an error in a change of 0.43 eV, against a bar of 0.35 and 0.73 for predicting no change, and an error in a value of 0.58 eV, against a bar of 0.17", "least_change_taken_as_resolved": "0.75 eV"}}, "failed": {"barrier for electrons": "an error in a change of 0.83 eV, against a bar of 0.13 and 0.27 for predicting no change"}}, "warnings": "An alloy is one small ordered cell, the interfaces are undoped, and the atoms don't vibrate. Whether a layer could be grown, or would relax its strain, separate or take another structure, is untested. Each bulk layer keeps a centre of inversion, so a ferroelectric is calculated unpolarised. The superlattice's free planes can polarise. In five junctions with a titanate, barring their moves in the plane changed the r²SCAN line-up by up to 0.05 eV. Relaxed in the DFT code's r²SCAN, eleven alloys' lattice constants lay from 0.1% below to 0.8% above the interpolated ones, so an alloy's strains can be out by that much. Two B cations in equal amounts are in rock-salt order, whose gap may be far from a random alloy's. The layers share an AO plane at one interface and a BO₂ plane at the other, and the barriers are the mean of the two. Those planes leave no charge even where the cations' valences differ, so any electron gas is left out.", "definitions": "The barrier for electrons is the second layer's conduction edge less the first's, and that for holes is the first's valence edge less the second's. Of the four methods, the last is the result, and the only one that the check against measurements speaks of. The substrate only sets the lattice in the plane. Strain is positive under tension, against a lattice that in an alloy is interpolated linearly between calculated ones.", "barriers_from_the_first_layer_into_the_second_eV": {"r²SCAN": {"electrons": 0.245, "holes": 0.201}, "HSE06": {"electrons": 0.162, "holes": 0.188}, "dielectric-dependent hybrid": {"electrons": 0.304, "holes": 0.407}, "that hybrid with spin–orbit coupling": {"electrons": 0.168, "holes": 0.413}}, "calculated_alignment": "straddling (type I)", "layers": [{"material": "BaTiO₃", "is_an_ordered_model_of_an_alloy": false, "strains_along_the_cell_vectors_in_the_plane_percent": [0.0, 0.0], "principal_strains_in_the_plane_percent": [0.0, 0.0], "strain_along_the_growth_percent": -0.01, "mean_bonds_A": {"Ti–O": 1.997}, "mean_B_O_B_angles_degrees": {"in the plane": 180.0, "across the plane": 180.0}, "electronic_permittivity_r2scan": 6.04, "share_of_exact_exchange": 0.165, "orbitals_of_the_edges_r2scan": {"valence": {"O 2p": 1.0}, "conduction": {"Ti 3d": 1.0}}, "gap_eV": {"r²SCAN": 2.173, "HSE06": 3.222, "dielectric-dependent hybrid": 3.203, "that hybrid with spin–orbit coupling": 3.187}, "structure_before_relaxing_A": {"symbols": ["O", "O", "O", "O", "O", "O", "O", "O", "O", "O", "O", "O", "Ti", "Ti", "Ti", "Ti", "Ba", "Ba", "Ba", "Ba"], "cell": [[5.649, 0.0, 0.0], [0.0, 5.649, 0.0], [0.0, 0.0, 7.988]], "positions": [[1.271025, 1.553475, -0.199722], [4.095525, 1.271025, 0.199722], [1.553475, 4.377975, -0.199722], [4.377975, 4.095525, 0.199722], [0.282418, 0.0, 1.997], [2.542082, 2.8245, 1.997], [1.271025, 1.553475, 4.193722], [4.095525, 1.271025, 3.794278], [1.553475, 4.377975, 4.193722], [4.377975, 4.095525, 3.794278], [-0.282418, 0.0, 5.991], [3.106918, 2.8245, 5.991], [0.0, 0.0, 0.0], [2.8245, 2.8245, 0.0], [0.0, 0.0, 3.994], [2.8245, 2.8245, 3.994], [2.8245, 0.0, 1.997], [0.0, 2.8245, 1.997], [2.8245, 0.0, 5.991], [0.0, 2.8245, 5.991]]}, "structure_after_relaxing_A": {"symbols": ["O", "O", "O", "O", "O", "O", "O", "O", "O", "O", "O", "O", "Ti", "Ti", "Ti", "Ti", "Ba", "Ba", "Ba", "Ba"], "cell": [[5.649, 0.0, 0.0], [0.0, 5.649, 0.0], [0.0, 0.0, 7.987592]], "positions": [[1.412402, 1.412211, 7.987475], [4.236902, 1.412289, 0.000116], [1.412098, 4.236711, 7.987475], [4.236598, 4.236789, 0.000116], [0.000198, -4.3e-05, 1.996898], [2.824302, 2.824457, 1.996898], [1.412402, 1.412211, 3.993912], [4.236902, 1.412289, 3.99368], [1.412098, 4.236711, 3.993912], [4.236598, 4.236789, 3.99368], [5.648802, 4.3e-05, 5.990694], [2.824698, 2.824543, 5.990694], [0.0, 0.0, -0.0], [2.8245, 2.8245, -0.0], [-0.0, 0.0, 3.993796], [2.8245, 2.8245, 3.993796], [2.824537, -9e-06, 1.996898], [-3.7e-05, 2.824491, 1.996898], [2.824463, 9e-06, 5.990694], [3.7e-05, 2.824509, 5.990694]]}}, {"material": "KTaO₃", "is_an_ordered_model_of_an_alloy": false, "strains_along_the_cell_vectors_in_the_plane_percent": [0.11, 0.11], "principal_strains_in_the_plane_percent": [0.11, 0.11], "strain_along_the_growth_percent": -0.03, "mean_bonds_A": {"Ta–O": 1.996}, "mean_B_O_B_angles_degrees": {"in the plane": 180.0, "across the plane": 180.0}, "electronic_permittivity_r2scan": 4.91, "share_of_exact_exchange": 0.204, "orbitals_of_the_edges_r2scan": {"valence": {"O 2p": 1.0}, "conduction": {"Ta 5d": 1.0}}, "gap_eV": {"r²SCAN": 2.619, "HSE06": 3.571, "dielectric-dependent hybrid": 3.914, "that hybrid with spin–orbit coupling": 3.768}, "structure_before_relaxing_A": {"symbols": ["O", "O", "O", "O", "O", "O", "O", "O", "O", "O", "O", "O", "Ta", "Ta", "Ta", "Ta", "K", "K", "K", "K"], "cell": [[5.649, 0.0, 0.0], [0.0, 5.649, 0.0], [0.0, 0.0, 7.974913]], "positions": [[1.271025, 1.553475, -0.199383], [4.095525, 1.271025, 0.199383], [1.553475, 4.377975, -0.199383], [4.377975, 4.095525, 0.199383], [0.282436, 0.0, 1.993728], [2.542064, 2.8245, 1.993728], [1.271025, 1.553475, 4.18684], [4.095525, 1.271025, 3.788074], [1.553475, 4.377975, 4.18684], [4.377975, 4.095525, 3.788074], [-0.282436, 0.0, 5.981185], [3.106936, 2.8245, 5.981185], [0.0, 0.0, 0.0], [2.8245, 2.8245, 0.0], [0.0, 0.0, 3.987457], [2.8245, 2.8245, 3.987457], [2.8245, 0.0, 1.993728], [0.0, 2.8245, 1.993728], [2.8245, 0.0, 5.981185], [0.0, 2.8245, 5.981185]]}, "structure_after_relaxing_A": {"symbols": ["O", "O", "O", "O", "O", "O", "O", "O", "O", "O", "O", "O", "Ta", "Ta", "Ta", "Ta", "K", "K", "K", "K"], "cell": [[5.649, 0.0, 0.0], [0.0, 5.649, 0.0], [0.0, 0.0, 7.97728]], "positions": [[1.41225, 1.412257, 7.977248], [4.23675, 1.412243, 3.2e-05], [1.41225, 4.236757, 7.977248], [4.23675, 4.236743, 3.2e-05], [3.2e-05, -4.9e-05, 1.99432], [2.824468, 2.824451, 1.99432], [1.41225, 1.412257, 3.988672], [4.23675, 1.412243, 3.988608], [1.41225, 4.236757, 3.988672], [4.23675, 4.236743, 3.988608], [5.648968, 4.9e-05, 5.98296], [2.824532, 2.824549, 5.98296], [0.0, -0.0, 0.0], [2.8245, 2.8245, 0.0], [0.0, -0.0, 3.98864], [2.8245, 2.8245, 3.98864], [2.824524, -3.4e-05, 1.99432], [-2.4e-05, 2.824466, 1.99432], [2.824476, 3.4e-05, 5.98296], [2.4e-05, 2.824534, 5.98296]]}}], "superlattice": {"thicknesses_A": {"BaTiO₃": 22.0, "KTaO₃": 25.9}, "atoms_held": [1, 3, 6, 8, 11, 14, 17, 20, 23, 26, 29, 31, 34, 36, 39, 42, 45, 48, 51, 53, 56, 59, 63, 66, 70, 73, 76, 79, 82, 85, 89, 92, 95, 98, 102, 105, 108, 111, 115, 118], "structure_before_relaxing_A": {"symbols": ["O", "O", "O", "O", "O", "O", "O", "O", "O", "O", "O", "O", "O", "O", "O", "O", "O", "O", "O", "O", "O", "O", "O", "O", "O", "O", "O", "O", "O", "O", "O", "O", "O", "Ti", "Ti", "Ti", "Ti", "Ti", "Ti", "Ti", "Ti", "Ti", "Ti", "Ti", "Ba", "Ba", "Ba", "Ba", "Ba", "Ba", "Ba", "Ba", "Ba", "Ba", "Ba", "O", "O", "O", "O", "O", "O", "O", "O", "O", "O", "O", "O", "O", "O", "O", "O", "O", "O", "O", "O", "O", "O", "O", "O", "O", "O", "O", "O", "O", "O", "O", "O", "O", "O", "O", "O", "O", "O", "O", "Ta", "Ta", "Ta", "Ta", "Ta", "Ta", "Ta", "Ta", "Ta", "Ta", "Ta", "Ta", "Ta", "K", "K", "K", "K", "K", "K", "K", "K", "K", "K", "K", "K", "K"], "cell": [[5.649, 0.0, 0.0], [0.0, 5.649, 0.0], [0.0, 0.0, 47.892038]], "positions": [[1.412402, 1.412211, 47.891921], [1.412402, 1.412211, 7.987475], [1.412402, 1.412211, 15.975067], [4.236902, 1.412289, 7.987708], [4.236902, 1.412289, 15.9753], [1.412098, 4.236711, 47.891921], [1.412098, 4.236711, 7.987475], [1.412098, 4.236711, 15.975067], [4.236598, 4.236789, 7.987708], [4.236598, 4.236789, 15.9753], [0.000198, 5.648957, 1.996898], [0.000198, 5.648957, 9.98449], [0.000198, 5.648957, 17.972082], [2.824302, 2.824457, 1.996898], [2.824302, 2.824457, 9.98449], [2.824302, 2.824457, 17.972082], [1.412402, 1.412211, 3.993912], [1.412402, 1.412211, 11.981504], [1.412402, 1.412211, 19.969096], [4.236902, 1.412289, 3.99368], [4.236902, 1.412289, 11.981272], [4.236902, 1.412289, 19.968864], [1.412098, 4.236711, 3.993912], [1.412098, 4.236711, 11.981504], [1.412098, 4.236711, 19.969096], [4.236598, 4.236789, 3.99368], [4.236598, 4.236789, 11.981272], [4.236598, 4.236789, 19.968864], [5.648802, 4.3e-05, 5.990694], [5.648802, 4.3e-05, 13.978286], [2.824698, 2.824543, 5.990694], [2.824698, 2.824543, 13.978286], [2.824698, 2.824543, 21.965878], [-0.0, -0.0, 0.0], [-0.0, -0.0, 7.987592], [-0.0, -0.0, 15.975184], [2.8245, 2.8245, 7.987592], [2.8245, 2.8245, 15.975184], [-0.0, -0.0, 3.993796], [-0.0, -0.0, 11.981388], [-0.0, -0.0, 19.96898], [2.8245, 2.8245, 3.993796], [2.8245, 2.8245, 11.981388], [2.8245, 2.8245, 19.96898], [2.824537, 5.648991, 1.996898], [2.824537, 5.648991, 9.98449], [2.824537, 5.648991, 17.972082], [5.648963, 2.824491, 1.996898], [5.648963, 2.824491, 9.98449], [5.648963, 2.824491, 17.972082], [2.824463, 9e-06, 5.990694], [2.824463, 9e-06, 13.978286], [3.7e-05, 2.824509, 5.990694], [3.7e-05, 2.824509, 13.978286], [3.7e-05, 2.824509, 21.965878], [1.41225, 1.412257, 23.960166], [1.41225, 1.412257, 31.937446], [1.41225, 1.412257, 39.914726], [4.23675, 1.412243, 23.96023], [4.23675, 1.412243, 31.93751], [4.23675, 1.412243, 39.91479], [4.23675, 1.412243, 3.2e-05], [1.41225, 4.236757, 23.960166], [1.41225, 4.236757, 31.937446], [1.41225, 4.236757, 39.914726], [4.23675, 4.236743, 23.96023], [4.23675, 4.236743, 31.93751], [4.23675, 4.236743, 39.91479], [4.23675, 4.236743, 3.2e-05], [3.2e-05, 5.648951, 25.954518], [3.2e-05, 5.648951, 33.931798], [3.2e-05, 5.648951, 41.909078], [2.824468, 2.824451, 25.954518], [2.824468, 2.824451, 33.931798], [2.824468, 2.824451, 41.909078], [1.41225, 1.412257, 27.94887], [1.41225, 1.412257, 35.92615], [1.41225, 1.412257, 43.90343], [4.23675, 1.412243, 27.948806], [4.23675, 1.412243, 35.926086], [4.23675, 1.412243, 43.903366], [1.41225, 4.236757, 27.94887], [1.41225, 4.236757, 35.92615], [1.41225, 4.236757, 43.90343], [4.23675, 4.236743, 27.948806], [4.23675, 4.236743, 35.926086], [4.23675, 4.236743, 43.903366], [5.648968, 4.9e-05, 21.965878], [5.648968, 4.9e-05, 29.943158], [5.648968, 4.9e-05, 37.920438], [5.648968, 4.9e-05, 45.897718], [2.824532, 2.824549, 29.943158], [2.824532, 2.824549, 37.920438], [2.824532, 2.824549, 45.897718], [-0.0, -0.0, 23.960198], [-0.0, -0.0, 31.937478], [-0.0, -0.0, 39.914758], [2.8245, 2.8245, 23.960198], [2.8245, 2.8245, 31.937478], [2.8245, 2.8245, 39.914758], [2.8245, 2.8245, 0.0], [-0.0, -0.0, 27.948838], [-0.0, -0.0, 35.926118], [-0.0, -0.0, 43.903398], [2.8245, 2.8245, 27.948838], [2.8245, 2.8245, 35.926118], [2.8245, 2.8245, 43.903398], [2.824524, 5.648966, 25.954518], [2.824524, 5.648966, 33.931798], [2.824524, 5.648966, 41.909078], [5.648976, 2.824466, 25.954518], [5.648976, 2.824466, 33.931798], [5.648976, 2.824466, 41.909078], [2.824476, 3.4e-05, 21.965878], [2.824476, 3.4e-05, 29.943158], [2.824476, 3.4e-05, 37.920438], [2.824476, 3.4e-05, 45.897718], [2.4e-05, 2.824534, 29.943158], [2.4e-05, 2.824534, 37.920438], [2.4e-05, 2.824534, 45.897718]]}, "structure_after_relaxing_A": {"symbols": ["O", "O", "O", "O", "O", "O", "O", "O", "O", "O", "O", "O", "O", "O", "O", "O", "O", "O", "O", "O", "O", "O", "O", "O", "O", "O", "O", "O", "O", "O", "O", "O", "O", "Ti", "Ti", "Ti", "Ti", "Ti", "Ti", "Ti", "Ti", "Ti", "Ti", "Ti", "Ba", "Ba", "Ba", "Ba", "Ba", "Ba", "Ba", "Ba", "Ba", "Ba", "Ba", "O", "O", "O", "O", "O", "O", "O", "O", "O", "O", "O", "O", "O", "O", "O", "O", "O", "O", "O", "O", "O", "O", "O", "O", "O", "O", "O", "O", "O", "O", "O", "O", "O", "O", "O", "O", "O", "O", "O", "Ta", "Ta", "Ta", "Ta", "Ta", "Ta", "Ta", "Ta", "Ta", "Ta", "Ta", "Ta", "Ta", "K", "K", "K", "K", "K", "K", "K", "K", "K", "K", "K", "K", "K"], "cell": [[5.649, 0.0, 0.0], [0.0, 5.649, 0.0], [0.0, 0.0, 47.892038]], "positions": [[1.408164, 1.407977, 47.905618], [1.412402, 1.412211, 7.987475], [1.412873, 1.41164, 15.969919], [4.236902, 1.412289, 7.987708], [4.236431, 1.411718, 15.970152], [1.40786, 4.240945, 47.905618], [1.412098, 4.236711, 7.987475], [1.412569, 4.237282, 15.969919], [4.236598, 4.236789, 7.987708], [4.236127, 4.23736, 15.970152], [0.000198, 5.648957, 2.041634], [0.000198, 5.648957, 9.98449], [0.000198, 5.648957, 17.970034], [2.824302, 2.824457, 1.971609], [2.824302, 2.824457, 9.98449], [2.824302, 2.824457, 17.969322], [1.419086, 1.418899, 3.999112], [1.412402, 1.412211, 11.981504], [1.401832, 1.422899, 19.948643], [4.230218, 1.418977, 3.99888], [4.236902, 1.412289, 11.981272], [4.247472, 1.422977, 19.948411], [1.418782, 4.230023, 3.999112], [1.412098, 4.236711, 11.981504], [1.401528, 4.226023, 19.948643], [4.229914, 4.230101, 3.99888], [4.236598, 4.236789, 11.981272], [4.247168, 4.226101, 19.948411], [5.648802, 4.3e-05, 6.015511], [5.648802, 4.3e-05, 13.978286], [2.824698, 2.824543, 5.985242], [2.824698, 2.824543, 13.978286], [2.824698, 2.824543, 21.991778], [0.0, 0.0, -0.109597], [0.0, 0.0, 7.987592], [0.0, 0.0, 15.96436], [2.8245, 2.8245, 7.987592], [2.8245, 2.8245, 15.965262], [0.0, 0.0, 3.953433], [0.0, 0.0, 11.981388], [0.0, 0.0, 19.936397], [2.8245, 2.8245, 4.039224], [2.8245, 2.8245, 11.981388], [2.8245, 2.8245, 19.937131], [2.824537, 5.648991, 2.011775], [2.824537, 5.648991, 9.98449], [2.824537, 5.648991, 17.993146], [5.648963, 2.824491, 2.011769], [5.648963, 2.824491, 9.98449], [5.648963, 2.824491, 17.960231], [2.824463, 9e-06, 5.996287], [2.824463, 9e-06, 13.978286], [3.7e-05, 2.824509, 5.996287], [3.7e-05, 2.824509, 13.978286], [3.7e-05, 2.824509, 21.864862], [1.402216, 1.422319, 23.961765], [1.41225, 1.412257, 31.937446], [1.412391, 1.412396, 39.912598], [4.246784, 1.422305, 23.961829], [4.23675, 1.412243, 31.93751], [4.236609, 1.412382, 39.912662], [4.240988, 1.408009, 0.013729], [1.402216, 4.226695, 23.961765], [1.41225, 4.236757, 31.937446], [1.412391, 4.236618, 39.912598], [4.246784, 4.226681, 23.961829], [4.23675, 4.236743, 31.93751], [4.236609, 4.236604, 39.912662], [4.240988, 4.240977, 0.013729], [3.2e-05, 5.648951, 25.961914], [3.2e-05, 5.648951, 33.931798], [3.2e-05, 5.648951, 41.906353], [2.824468, 2.824451, 25.961839], [2.824468, 2.824451, 33.931798], [2.824468, 2.824451, 41.901046], [1.412522, 1.412007, 27.954257], [1.41225, 1.412257, 35.92615], [1.411986, 1.41199, 43.896073], [4.236478, 1.411993, 27.954193], [4.23675, 1.412243, 35.926086], [4.237014, 1.411976, 43.896009], [1.412522, 4.237007, 27.954257], [1.41225, 4.236757, 35.92615], [1.411986, 4.237024, 43.896073], [4.236478, 4.236993, 27.954193], [4.23675, 4.236743, 35.926086], [4.237014, 4.23701, 43.896009], [5.648968, 4.9e-05, 21.991961], [5.648968, 4.9e-05, 29.947506], [5.648968, 4.9e-05, 37.920438], [5.648968, 4.9e-05, 45.899], [2.824532, 2.824549, 29.947519], [2.824532, 2.824549, 37.920438], [2.824532, 2.824549, 45.874693], [0.0, 0.0, 23.952898], [0.0, 0.0, 31.937478], [0.0, 0.0, 39.911677], [2.8245, 2.8245, 23.953136], [2.8245, 2.8245, 31.937478], [2.8245, 2.8245, 39.905002], [2.8245, 2.8245, -0.047038], [0.0, 0.0, 27.95012], [0.0, 0.0, 35.926118], [0.0, 0.0, 43.899656], [2.8245, 2.8245, 27.950233], [2.8245, 2.8245, 35.926118], [2.8245, 2.8245, 43.882157], [2.824524, 5.648966, 25.96201], [2.824524, 5.648966, 33.931798], [2.824524, 5.648966, 41.902043], [5.648976, 2.824466, 25.978565], [5.648976, 2.824466, 33.931798], [5.648976, 2.824466, 41.902057], [2.824476, 3.4e-05, 21.876901], [2.824476, 3.4e-05, 29.946109], [2.824476, 3.4e-05, 37.920438], [2.824476, 3.4e-05, 45.900235], [2.4e-05, 2.824534, 29.945825], [2.4e-05, 2.824534, 37.920438], [2.4e-05, 2.824534, 45.90023]]}}, "run_times": ["r²SCAN relaxation of a strained layer in the DFT code, 4 runs (20 atoms): 22 to 43 s each on 16 vCPUs (AMD EPYC, Intel Xeon).", "r²SCAN bands and permittivity of a strained layer in the DFT code, 2 runs (20 atoms): 79 to 106 s each on 16 vCPUs (Intel Xeon).", "r²SCAN, HSE06, dielectric-dependent hybrid and spin–orbit levels of a strained layer in the DFT code, 2 runs (20 atoms): 122 to 150 s each on 16 vCPUs (AMD EPYC, Intel Xeon).", "r²SCAN relaxation of the superlattice (120 atoms): 221 s on 16 vCPUs (Intel Xeon)."]}